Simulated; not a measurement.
{"formula": "Zr5Ir3", "space_group": "P6_3/mcm", "property": "plasma frequency and Fermi velocity", "method": {"name": "r²SCAN", "program": "The DFT code and BoltzTraP2 26.3.1", "known_error": "In our tests on 28 metals, its plasma frequencies missed the measured ones by 13% in the median and were mostly too high, most of all in the magnets Fe and FeSn, at 1.7 and 2.6 times the measured."}, "notes": ["BoltzTraP2 interpolated the bands from 952 irreducible k-points. The sums over the Fermi surface are at 300 K, without spin–orbit coupling. The plasma frequency is Drude's, unscreened. All electrons are taken to have one mean free path λ, which isn't calculated. Correlations that make electrons heavier are left out.", "The remaining notes are on the crystal's structure and ground state.", "A real form can lie above another if it is made at high pressure or temperature. DFT can also misrank two forms, as r²SCAN puts rutile above anatase, and hcp Co above bcc."], "values": {"plasma_frequency_eV": 2.66, "rms_fermi_velocity_1e5_m_per_s": 2.52, "resistivity_times_mean_free_path_1e-16_ohm_m2": 19.6, "lowest_plasma_frequency_eV": 1.99, "highest_plasma_frequency_eV": 3.66, "resistivity_times_mean_free_path_along_best_axis_1e-16_ohm_m2": 11.6, "resistivity_times_mean_free_path_along_worst_axis_1e-16_ohm_m2": 29.9}, "structure": {"cell": {"a": 8.039, "c": 5.52}, "sites": [["Zr", "4d", "1/3", "2/3", 0], ["Zr", "6g", 0.2427, 0, 0.25], ["Ir", "6g", 0.6024, 0, 0.25]], "relaxed_in": "r²SCAN", "starting_structure": "a calculated one from the Materials Project"}, "ground_state": {"method": "r²SCAN", "program": "dft", "energy_above_hull_meV_per_atom": 10, "magnetic_order": "none"}, "notes_on_the_results": {"notes": ["The plasma frequency is 1.99 eV in the ab plane and 3.66 along c, with a root mean square of 2.66. On their own k-mesh, these sums have 0.82 states per eV and atom at the Fermi level.", "The resistivity times λ is 29.9 × 10⁻¹⁶ Ω m² in the ab plane and 11.6 along c, with a harmonic mean of 19.6.", "The remaining notes are on the crystal's structure and ground state.", "The crystal lies 10 meV per atom above another structure of this formula, one from the Materials Project in space group P6_122."]}, "run_times": {"this_property": ["r²SCAN single point with band energies, 10 runs (16 atoms, 175 k-points): from 11 s (bands at 35 k-points) to 63 s (bands at 476 k-points) on 16 vCPUs, summing to 5.4 min.", "BoltzTraP2, band interpolation and Boltzmann transport, 5 runs (16 atoms, 9 bands): from 2 s (35 irreducible k-points) to 15 s (952 irreducible k-points) on 4 vCPUs (AMD EPYC), summing to 27 s.", "Together these used 88 vCPU-minutes."]}}